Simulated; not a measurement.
{"formula": "BaCuAs", "space_group": "P-6m2", "property": "spin–orbit splittings at the band edges", "method": {"name": "r²SCAN with spin–orbit coupling", "program": "dft", "known_error": "In our tests on 11 semiconductors with no atom heavier than tellurium, r²SCAN's split-off energies were typically 5% under the measured ones (in Carrier and Wei, arXiv:cond-mat/0403409), while its gaps are usually too narrow, and its spin splittings have had only one test against measurement (Sakano et al., arXiv:1205.3005)."}, "notes": ["The bands, and so the gap, were made self-consistent with spin–orbit coupling, with no atom moved.", "Coordinates of k are in the reciprocal axes of the conventional cell."], "caution": "The crystal's structure or ground state is in some doubt; see the notes after the results.", "values": {"r²SCAN_gap_without_the_coupling_eV": 0.21, "r²SCAN_gap_with_the_coupling_eV": 0.17, "valence_top_at": "A", "conduction_bottom_at": "near k = (0.33, 0.08, 0.5)", "valence_spin_splitting_meV": 0, "valence_spin_splitting_coefficient_α_eV_Å": "under 0.05", "conduction_spin_splitting_meV": 42}, "structure": {"cell": {"a": 4.292, "c": 4.626}, "sites": [["Ba", "1a", 0, 0, 0], ["Cu", "1d", "1/3", "2/3", 0.5], ["As", "1f", "2/3", "1/3", 0.5]], "relaxed_in": "r²SCAN+rVV10", "starting_structure": "a calculated one from the Alexandria database"}, "ground_state": {"method": "r²SCAN+rVV10", "program": "dft", "energy_above_hull_meV_per_atom": 0, "magnetic_order": "none"}, "notes_on_the_results": {"notes": ["Without the coupling, neither edge is a threefold level that lies clear of the other bands, so no split-off energy is given.", "Spins at the valence edge: the band's two branches lie within 1 meV of each other. Near A they have no splitting that is linear in k, or one with a coefficient under 0.05 eV Å. The fit gives about 0.045, which is too small to be resolved here.", "Spins at the conduction edge: the band's two branches lie 42 meV apart, with their spins along [0 0 1]. The edge is a valley away from the k-points at which time reversal makes them meet, so it has no linear coefficient.", "The remaining notes are on the crystal's structure and ground state.", "In r²SCAN+rVV10, a gap as narrow as this crystal's is often half the real one, or less."]}, "run_times": {"this_property": ["r²SCAN single point, 2 runs (3 atoms): 8 s (648 k-points) and 9 s (135 k-points) on 4 vCPUs (AMD EPYC).", "r²SCAN single point with band energies, 3 runs (3 atoms, 7×7×7 k-mesh): from 6 s (bands at 12 k-points) to 13 s (bands at 153 k-points) on 4 vCPUs (AMD EPYC), summing to 28 s.", "r²SCAN+SOC single point with band energies (3 atoms, 294 k-points, with a search for the band edges over many further k-points): 34 s on 4 vCPUs (AMD EPYC).", "Together these used 5.3 vCPU-minutes."]}}